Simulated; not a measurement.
{"formula": "CoSnSe3", "space_group": "P2_1/m", "property": "electric field gradients and quadrupole couplings", "method": {"name": "r²SCAN+rVV10", "program": "dft", "known_error": "In our tests on 74 crystals, 83 quadrupole couplings of various elements lay typically 10% from the measured ones, and within 25% four times in five, though small ones can be far off."}, "notes": ["The gradients are for atoms at rest. Vzz is the tensor's principal value of largest size. A coupling is the size of eQVzz/h, for the isotope's tabulated quadrupole moment Q (Stone, IAEA, INDC(NDS)-0833, 2021). A site's number counts its element's sites in the structure's order.", "Spin–orbit coupling is left out, which can move the gradients at and beside Sn. In our tests it moved some heavy elements' by next to nothing, and Bi's in Bi₂Se₃ by over half."], "caution": "Some of these results are doubtful; see the notes after them.", "values": {"sites": {"Co": {"Vzz_1e21_V_per_m2": 1.59, "asymmetry": 0.38, "Vzz_axis": "along a", "isotope": "59Co", "quadrupole_coupling_size_MHz": 16.2, "highest_NQR_line_MHz": 3.41}, "Sn": {"Vzz_1e21_V_per_m2": -4.73, "asymmetry": 0.16}, "Se1": {"Vzz_1e21_V_per_m2": 12.0, "asymmetry": 0.84}, "Se2": {"Vzz_1e21_V_per_m2": 10.4, "asymmetry": 0.63}, "Se3": {"Vzz_1e21_V_per_m2": 8.3, "asymmetry": 0.5}}}, "structure": {"cell": {"a": 6.55, "b": 3.674, "c": 8.944, "beta": 90.95}, "sites": [["Co", "2e", 0.0785, 0.25, 0.1691], ["Sn", "2e", 0.4196, 0.25, 0.7991], ["Se", "2e", 0.0487, 0.25, 0.6827], ["Se", "2e", 0.3692, 0.25, 0.3407], ["Se", "2e", 0.8004, 0.25, 0.9859]], "relaxed_in": "r²SCAN+rVV10", "starting_structure": "a calculated one from the Alexandria database"}, "ground_state": {"method": "r²SCAN+rVV10", "program": "dft", "energy_above_hull_meV_per_atom": 90, "magnetic_order": "none"}, "notes_on_the_results": {"notes": ["By Löwdin's projections, Co's d orbitals hold 7.82 electrons, and dxy + dx²−y² − (dxz + dyz)/2 − dz² is 0.00, with z along the axis of Vzz. These counts move charge from anions to cations, so they compare only between sites with like neighbours, and to about 0.03 electron. A positive imbalance makes Vzz more positive, but uneven p orbitals, which aren't counted, often outweigh it.", "At Sn, Se1, Se2 and Se3, a coarser mesh of k-points may change the gradient by up to a quarter, or by 0.04 × 10²¹ V/m² where it is small.", "Where the asymmetry is near 1, Vzz's sign and axis say little."]}, "run_times": {"this_property": ["r²SCAN+rVV10 single point with electric field gradients, 2 runs (10 atoms): 13 s (840 k-points) and 60 s (1,890 k-points) on 16 vCPUs.", "r²SCAN+rVV10 single point (10 atoms, 400 k-points): 10 s on 16 vCPUs (AMD EPYC).", "Together these used 22 vCPU-minutes."]}}